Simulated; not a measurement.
{"formula": "CsEuAsS3", "space_group": "P2_1/c", "property": "lattice thermal conductivity", "of": {"temperature_K": 300}, "method": {"name": "the phonons' Boltzmann equation with three-phonon, four-phonon and isotope scattering but none by spins, and wave-like tunnelling between branches, on forces from r²SCAN+rVV10", "program": "The DFT code, phono3py 4.13 and FourPhonon 1.3, with our own scripts for the force constants", "known_error": "In our test of r²SCAN near 300 K on 7 crystals with such strongly damped phonons, it was typically a factor of 1.4 from the measured value, and mostly too low. None of those was a metal or a magnet, or held hydrogen."}, "notes": ["The conductivity is a mean over directions, for the perfect lattice as it is at 0 K, whether or not that survives to this temperature.", "The force constants were fitted to the forces in 70 randomly displaced supercells, with Born charges found by perturbation theory with PBEsol+U, on the crystal as relaxed in that, with a U of 8.8 eV on Eu.", "The forces are those of the ferromagnetic state that was calculated, at 0 K. Heat that the spins carry is left out, and so is their scattering of phonons. That scattering would lower the lattice's part, above all where the spins are disordered. In our test at 300 K, MnF₂, MnO and MnTe, and NiO and Fe₂O₃ with a U, came out at 0.7 to 1.4 times their measured conductivities, but Cr₂O₃ at 3.4 times.", "The strongest bonds set the cubic forces' share, which says little of a loosely held atom.", "The carriers' medians are weighted by the heat that each mode carries, and that of the free path needn't be the product of the other two. These medians follow whichever modes still carry the heat, so more scattering can raise them.", "Branches are counted from the lowest at each wavevector.", "The phonons' mesh has 245 wavevectors, and a listed mode's share of the heat is that of all its equivalent wavevectors together. The modes nearest Γ also stand for the longer waves that the mesh misses, so their shares, and those of the lowest frequencies, depend on the mesh. The four-phonon rates are sampled at random, so the lifetime and share of a mode that is scattered mostly that way can be far off.", "Tunnelling between branches is in the conductivity, and is left out of the shares of the heat and of the medians.", "An element's sites are numbered in the order in which the structure lists them.", "The heat capacity and the diffusivity too are the vibrations' alone.", "Wavevectors q are in the reciprocal axes of the conventional cell.", "The remaining notes are on the crystal's structure and ground state.", "r²SCAN can make the volume of a compound of divalent Eu 5% too small.", "r²SCAN puts europium's filled 4f states too high, so the real gap may be much wider than r²SCAN's.", "r²SCAN+rVV10 can choose the wrong magnetic order, or give one to a crystal that really has none."], "caution": "Some of these results are doubtful; see the notes after them.", "values": {"conductivity_W_per_m_K": 0.39, "conductivity_by_axis_W_per_m_K": {"a": 0.38, "b": 0.42, "c": 0.39}, "principal_conductivities_W_per_m_K": [0.34, 0.41, 0.42], "isotopically_pure_conductivity_W_per_m_K": 0.39, "conductivity_in_100_nm_grains_W_per_m_K": 0.36, "conductivity_by_axis_within_one_100_nm_grain_W_per_m_K": {"a": 0.34, "b": 0.39, "c": 0.36}, "frequency_below_which_heat_is_carried_in_100_nm_grains_cm-1": {"50%": 28, "90%": 88}, "percent_of_heat_by_the_lowest_three_branches_in_100_nm_grains": 59, "lattice_thermal_diffusivity_mm2_per_s": 0.28, "isochoric_heat_capacity_MJ_per_m3_K": 1.4, "heat_carriers": {"median_free_path_nm": 7.7, "median_speed_km_per_s": 1.5, "median_lifetime_ps": 4.4, "percent_of_heat_capacity_that_carries_half_the_heat": 0.52}, "frequency_below_which_heat_is_carried_cm-1": {"50%": 26, "90%": 80}, "percent_of_heat_by_frequency_cm-1": {"0 to 20": 38, "20 to 40": 31, "40 to 60": 13, "60 to 80": 8, "80 to 100": 3, "100 to 120": 0, "120 to 140": 0, "140 to 160": 1, "160 to 180": 1, "over 180": 5}, "percent_of_heat_by_branch": {"1": 17, "2": 25, "3": 22, "4": 2, "5": 3, "6": 3, "7 to 72": 28}, "modes_that_carry_the_most_heat": [{"branch": 2, "at": "q = (0, 1/7, 1/7)", "equivalent_wavevectors": 4, "frequency_cm-1": 14, "speed_km_per_s": 1.8, "lifetime_ps": 20, "percent_of_heat": 3.6}, {"branch": 3, "at": "q = (0, 0, 1/7)", "equivalent_wavevectors": 2, "frequency_cm-1": 17, "speed_km_per_s": 2.9, "lifetime_ps": 13, "percent_of_heat": 3.5}, {"branch": 2, "at": "q = (1/5, 0, 0)", "equivalent_wavevectors": 2, "frequency_cm-1": 13, "speed_km_per_s": 1.6, "lifetime_ps": 30, "percent_of_heat": 3.4}, {"branch": 3, "at": "q = (1/5, 0, −1/7)", "equivalent_wavevectors": 2, "frequency_cm-1": 26, "speed_km_per_s": 3.0, "lifetime_ps": 9.0, "percent_of_heat": 3.4}, {"branch": 2, "at": "q = (0, 1/7, 0)", "equivalent_wavevectors": 2, "frequency_cm-1": 11, "speed_km_per_s": 1.8, "lifetime_ps": 32, "percent_of_heat": 3.3}, {"branch": 3, "at": "q = (1/5, 0, 0)", "equivalent_wavevectors": 2, "frequency_cm-1": 22, "speed_km_per_s": 2.9, "lifetime_ps": 8.8, "percent_of_heat": 3.2}, {"branch": 3, "at": "q = (1/5, 1/7, 0)", "equivalent_wavevectors": 4, "frequency_cm-1": 28, "speed_km_per_s": 2.6, "lifetime_ps": 6.9, "percent_of_heat": 3.0}, {"branch": 1, "at": "q = (0, 1/7, 1/7)", "equivalent_wavevectors": 4, "frequency_cm-1": 12, "speed_km_per_s": 1.6, "lifetime_ps": 18, "percent_of_heat": 2.6}], "heat_capacity_weighted_anharmonic_linewidth_percent_of_frequency": 5.3, "cubic_forces_at_classical_thermal_displacements_percent_of_harmonic": 23, "four_phonon_percent_of_heat_carrying_phonons_scattering": 26, "tunnelling_percent_of_conductivity": 36}, "structure": {"cell": {"a": 9.391, "b": 8.35, "c": 8.78, "beta": 104.39}, "sites": [["Cs", "4e", 0.0907, 0.0735, 0.2234], ["Eu", "4e", 0.4388, 0.7199, 0.464], ["As", "4e", 0.2868, 0.0481, 0.6508], ["S", "4e", 0.1819, 0.6893, 0.0771], ["S", "4e", 0.2657, 0.0805, 0.898], ["S", "4e", 0.4697, 0.0219, 0.2845]], "relaxed_in": "r²SCAN+rVV10", "starting_structure": "a measured one from the Crystallography Open Database"}, "ground_state": {"method": "r²SCAN+rVV10", "program": "dft", "energy_above_hull_meV_per_atom": 12, "magnetic_order": "ferromagnetic", "kind_of_order_is_decided_in_this_method": false}, "notes_on_the_results": {"notes": ["The direction of the lowest principal value lies 33° from the normal to b and c.", "The conductivity would be 29% higher without four-phonon scattering, and unchanged in the relaxation-time approximation.", "Our own correction for the longest sound waves, which phono3py's mesh samples poorly, gives 11% of the conductivity.", "The grains' walls are taken to scatter every phonon. The conductivity in grains includes 0.14 W/(m K) of tunnelling, which was calculated again with the walls' scattering added to the modes' widths. The values by axis within one grain include tunnelling.", "Tunnelling isn't calculated again for the mean values without four-phonon scattering and with one isotope of each element, but is held at 0.14 W/(m K).", "By the fitted force constants, the lowest optical mode at Γ is 34 cm⁻¹, with 53% of its kinetic energy on Eu, 23% on Cs and 22% on S (15% on S1); and the lowest mode of the waves that double the cell, at q = (1/2, 0, 0), is 23 cm⁻¹, moving the atoms mostly along c, with 66% of its kinetic energy on Eu, 16% on S and 12% on As. Under 40 cm⁻¹ the fit can be off by tens of cm⁻¹, and can hide a weak instability. A mode can be low because its atoms are heavy, so these shares needn't show which atom is held most loosely.", "At 300 K its phonons are strongly damped. Heat then also shifts their frequencies, which is left out, and can change the value by a third or more.", "A separate calculation of its harmonic spectrum, by frozen waves, found no imaginary mode at its own wavevectors.", "The remaining notes are on the crystal's structure and ground state.", "The magnetic order is undecided, since the lowest states are too close to rank with confidence."]}, "run_times": {"this_property": ["Drawing of randomly displaced supercells: 2 s on 4 vCPUs (Intel Xeon).", "r²SCAN+rVV10 single point, 74 runs (spin-polarised): from 60 s (96 atoms, 6 k-points) to 11 min (120 atoms, 12 k-points) on 16 vCPUs, summing to 4.1 h.", "PBEsol+U single point (24 atoms, 18 k-points, spin-polarised): 49 s on 4 vCPUs (Intel Xeon).", "PBEsol+U single point (24 atoms, 60 k-points, spin-polarised): 21 s on 16 vCPUs (AMD EPYC).", "PBEsol+U relaxation (24 atoms, 18 k-points, spin-polarised, 5 steps): 18 s on 16 vCPUs (AMD EPYC).", "PBEsol+U single point with band energies, 3 runs (24 atoms, 60 k-points, spin-polarised): from 29 s (bands at 21 k-points) to 36 s (bands at 48 k-points) on 16 vCPUs (AMD EPYC), summing to 1.7 min.", "PBEsol+U DFPT permittivity and Born charges with their ground state (24 atoms, 24 k-points, further k-points of its own for the field's response, spin-polarised): 83 s on 16 vCPUs (AMD EPYC).", "phono3py and FourPhonon, phonon Boltzmann transport with three-phonon scattering and randomly sampled four-phonon processes, after a fit of force constants to given forces (24 atoms, 245 three-phonon q-points): 7.2 min on 16 vCPUs (Intel Xeon).", "Together these used 69 vCPU-hours."]}}